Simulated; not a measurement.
{"title": "Electromigration: the electrons' wind on Ta as it jumps into a vacancy of Ta", "method": "Plane-wave PAW DFT, at 570 eV with a Fermi–Dirac smearing of 0.1 eV and no spin–orbit coupling, in a cell of 64 sites at the cold lattice. r²SCAN relaxed this named jump's ends, from shaken starts, and its path, by a nudged elastic band of five images, and searched its start and top for lower electronic states. Other routes through the crystal weren't searched here. On a spline through that band, and with no further relaxation, 9 images (half of them by symmetry) gave self-consistent Hamiltonians on 5×5×5 k-points, which the program projected on s, p and d orbitals on 2×2×2. The highest energy is that of a parabola through the top three. The wind is from our own script, and not from that program. It sets each Hamiltonian into the infinite crystal, solves for the scattered waves at the Fermi level (broadened by 0.06 eV) to all orders, fills them as a current would with one relaxation time for all, and sums their work on the atom and its yielding neighbours. Between images it interpolates the Hamiltonians by a cubic, and takes more points of that wherever the force peaks. PBEsol, RPBE and LAK take the same path, scaled to each one's own volume of the crystal, and start from the same spin state. This is a jump in the bulk, whereas atoms in a thin line mostly move along its boundaries and faces. LAK's energies aren't given.", "our tests": "From cells of 64 sites to ones of 108 or 125, r²SCAN's K changed by 1 to 11% for the own atoms of Al, Cu and Mo, by 9 µΩ·cm (over half of a value near zero) for Rh's, and by 40% for Ni in NiAl. From about 100 sites to twice as many, it changed by 7% for that jump and by 4% for one of Al in CuAl2. Twice as many images changed it by 2% or less for Mn in Cu and Nb in Al3Nb, by 3 and 12 µΩ·cm (17% and nearly all, of values near zero) for Ir in IrAl and Rh in RhSi, and by 6 to 48% for Co in Cu, Rh, Ir, W and Co2Si, whose electronic state seems to switch on the way. A band of 11 images changed it by at most 5% in five crooked jumps, and twice the broadening raised Mo's by 11%. On unrelaxed jumps in PBEsol, a rough second route through the program's own linear response gave the force at the top within about 15% in Cu and Al and 35% in Mo. The single relaxation time is untested, and matters most where electrons and holes nearly cancel.", "lab check": "This method missed its lab check. Against 14 firmly measured effective charges times resistivities, nearly all in noble or simple metals, the main method had the wrong sign in 1 (sodium, whose cold cell distorted), and erred by a factor of 1.7 on average, with a wrong sign counted as tenfold. Against 14 less certain ones it had the wrong sign in 4, and the factor was 3.3. In transition metals its sign was wrong in 3 of 4. Most measurements include the direct force, and laboratories differ severalfold. We found none for Ru, Mo, Rh, Ir, W or a compound.", "host": {"formula": "Ta", "structure": "bcc", "space group": "Im-3m (229)", "a, b and c in r²SCAN, Å": [3.305, 3.305, 3.305]}, "jump": {"sites": "from the Ta site to another", "length, Å": 2.86, "in units of a, b and c": [0.5, 0.5, 0.5]}, "result": {"about": "K is the current's work over the whole jump, divided by the jump's length, the charge e and the current density. It's negative where the atom is pushed along the electrons' flow, towards the anode, and K over the metal's resistivity is the wind's part of this jump's effective charge Z*. The field's direct force isn't in it. An element's measured Z* combines all the jumps that carry it through the crystal, and a solute's also has the flow of vacancies around it.", "the wind's coefficient K, in µΩ·cm, for a current along the jump": {"r²SCAN": 100, "PBEsol": 105, "RPBE": 100, "LAK": 67}, "K with the Fermi level 0.05 eV lower and higher, in r²SCAN": [98, 103], "direction": "As calculated, with the current along the jump, the wind pushes it against the electrons' flow in each method, and their range is 41% of their mean. K's real sign may be the opposite, since this method often had the wrong sign against the few, uncertain measurements in transition metals.", "the size of its mean force at 10 MA/cm², in r²SCAN, eV/µm": 0.1, "the highest energy over the start, with no current, eV": {"r²SCAN": 0.81, "PBEsol": 0.76, "RPBE": 0.72}, "rates": {"about": "The common logarithm of (kT/h) exp(−E/kT), per second, for this jump once the vacancy is there, with the highest energy as E. The prefactor is assumed, so it may be a power of ten or two off. In our tests, larger cells changed such barriers by up to 7%, or by up to about 2.5 powers of ten at 105 °C.", "105 °C": {"r²SCAN": 2.1, "PBEsol": 2.8, "RPBE": 3.3}, "400 °C": {"r²SCAN": 7.1, "PBEsol": 7.5, "RPBE": 7.8}}}, "along the path, in r²SCAN": {"the atom's progress along the jump at each image, Å": [0.15, 0.45, 0.77, 1.11, 1.43, 1.76, 2.09, 2.41, 2.71], "energy at each image, eV": [0.0, 0.13, 0.39, 0.68, 0.81, 0.68, 0.39, 0.13, 0.0], "K in each stretch between images, µΩ·cm": [102, 70, 112, 163, 163, 112, 70, 102], "its nearest atoms in r²SCAN, Å": {"at the start": ["3 Ta at 2.87", "3 Ta at 2.90", "1 Ta at 3.01", "3 Ta at 3.13", "3 Ta at 3.39"], "at the top": ["1 Ta at 2.79", "5 Ta at 2.80"]}, "the whole defect's resistivity, µΩ·cm per at.%": {"by our script, with Ziman's formula, along the jump": {"at the start": 7.18, "at the middle image": 11.0}, "at the start, as a mean over directions": {"by that formula": 7.17, "by the program's own solver, in r²SCAN": 6.56}}}, "series": ["The electrons' wind on the host atoms in conductors for wiring", "The electrons' wind on atoms that jump 2.86 Å into a vacancy of Ta"], "structures, in r²SCAN": {"crystal": {"primitive vectors, Å": [[-1.6527, 1.6527, 1.6527], [1.6527, -1.6527, 1.6527], [1.6527, 1.6527, -1.6527]], "atoms, Å": ["Ta 0 0 0"], "supercell, in primitive vectors": [[4, 0, 0], [0, 4, 0], [0, 0, 4]]}, "the jump's two sites, Å": [[0.0, 0.0, 0.0], [1.6527, 1.6527, 1.6527]], "the atom and its nearest at the start, from its first site": ["Ta 0.088 0.088 0.089", "Ta 1.654 -1.739 1.653", "Ta -1.741 1.652 1.652", "Ta 1.654 1.652 -1.741", "Ta -1.634 -1.636 1.653", "Ta -1.634 1.652 -1.635", "Ta 1.653 -1.635 -1.634", "Ta -1.652 -1.652 -1.652", "Ta 0.092 3.215 0.089", "Ta 3.218 0.09 0.088", "Ta 0.086 0.088 3.22", "Ta -3.297 -0.014 -0.014", "Ta -0.013 -3.299 -0.013", "Ta -0.014 -0.013 -3.3", "Ta 3.215 0.091 3.217", "Ta 0.088 3.216 3.218", "Ta 3.22 3.218 0.087"], "the atom and its nearest at the top, from its first site": ["Ta 0.826 0.826 0.826", "Ta 1.638 1.636 -1.723", "Ta 0.015 0.017 3.375", "Ta 1.637 -1.725 1.638", "Ta 0.016 3.378 0.015", "Ta 3.378 0.015 0.015", "Ta -1.725 1.637 1.637", "Ta -1.547 1.567 -1.549", "Ta 3.2 0.086 3.201", "Ta 1.568 -1.548 -1.549", "Ta 0.085 3.2 3.202", "Ta -1.55 -1.549 1.569", "Ta 3.203 3.202 0.083", "Ta -1.602 -1.601 -1.598", "Ta 3.255 3.254 3.251", "Ta 1.652 5.021 1.652", "Ta 0.001 -3.368 0.001", "Ta 0.002 0.002 -3.37", "Ta 5.023 1.652 1.652", "Ta -3.371 0.001 0", "Ta 1.651 1.651 5.024"]}, "run_times": ["r²SCAN relaxation of the perfect crystal (1 atoms): 8 s on 8 vCPUs (AMD EPYC).", "r²SCAN relaxations and nudged elastic band in the DFT code, in which at least one calculation stopped for want of memory (63 atoms): 7,913 s on 16 vCPUs (Intel Xeon Platinum 8488C).", "r²SCAN relaxations and nudged elastic band in the DFT code (63 atoms): 193 s on one H100.", "r²SCAN single points along a jump, with their models in local orbitals, in the DFT code (63 atoms): 1,424 s on 16 vCPUs (Intel Xeon 6975P-C).", "PBEsol stresses of the perfect crystal, for its volume, in the DFT code (1 atoms): 8 s on 8 vCPUs (AMD EPYC).", "PBEsol single points along a jump, with their models in local orbitals, in the DFT code (63 atoms): 1,577 s on 16 vCPUs (Intel Xeon 6975P-C).", "RPBE stresses of the perfect crystal, for its volume, in the DFT code (1 atoms): 8 s on 8 vCPUs (AMD EPYC).", "RPBE single points along a jump, with their models in local orbitals, in the DFT code (63 atoms): 2,096 s on 16 vCPUs (Intel Xeon Platinum 8488C).", "LAK stresses of the perfect crystal, for its volume, in the DFT code (1 atoms): 8 s on 8 vCPUs (AMD EPYC).", "LAK single points along a jump, with their models in local orbitals, in the DFT code (63 atoms): 1,818 s on 16 vCPUs (Intel Xeon 6975P-C).", "r²SCAN residual resistivity in the DFT code (63 atoms): 265 s on 16 vCPUs (Intel Xeon 6975P-C)."]}